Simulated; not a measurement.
{"formula": "Y3Co6Sn5", "space_group": "Immm", "property": "relaxed structure and formation energy", "method": {"name": "r²SCAN", "program": "dft", "known_error": "On magnetic metals in our tests, it missed measured formation enthalpies by 0.08 eV per atom and volumes by 2% on average. Its competing phases and elements may have used any of our builds. Put on one zero, their energies agreed within 0.13 meV per atom in nine of ten, but about one magnetic run in fifty ended in another state."}, "notes": ["A learned potential took the relaxation's first steps, and DFT finished it. No distortion of lower symmetry was looked for, except any that an order of spins or orbitals brings, so the crystal may be unstable against one.", "The values with spin–orbit coupling rest on a further run, with no atom moved and the spins started along c. All the others leave it out.", "The hull is built from a list of measured and predicted phases of these elements, in the same method. Most of those were relaxed by a learned potential and then loosely by DFT, which in a few left the potential's cell as it was.", "In our tests the cohesive energies of 22 transition metals missed by 0.4 eV per atom on average, and a compound carries its elements' errors in proportion.", "The states at the Fermi level are averaged over about 0.1 eV.", "A label such as Y1 counts that element's sites, in the structure's order.", "The formation energy is relative to hcp Y (ferromagnetic in r²SCAN, unlike the real metal; the moments lower that metal by about 40 meV per Y atom), ferromagnetic fcc Co (lower in r²SCAN than its usual form) and grey Sn.", "Our list of phases has no other structure of this formula, so none was compared.", "The relaxed crystal is itself among the listed phases, one from the Materials Project.", "r²SCAN puts the magnetic metals Cr, Fe and Co too low in energy beside many of their compounds, so one that has been made can seem unstable, most of all where that element is among its competing phases. In our tests, the formation energies of CoSb, Co₂P, Zr₂Co, HfCo₂, FeGe, FeSi and Cr₃Si lay about 0.1 to 0.2 eV per atom above measured ones, but those of Pt's alloys with Cr or Fe (CrPt₃, FePt, FePt₃ and Fe₃Pt) lay about as far below. r²SCAN puts grey tin, the reference for Sn, about 0.1 eV per atom too far below white tin, the metal (against the real difference in Mehl et al., arXiv:2010.07168). So a metal's formation energy can be about 0.1 eV too high for each Sn atom, as our fit to measured intermetallics also finds, with a wide scatter. That changes its energy above the hull only where elemental Sn is a competing phase.", "r²SCAN can give a metal moments that are too large, or that the real one lacks, and can choose the wrong order."], "structure": {"cell": {"a": 4.243, "b": 9.806, "c": 12.527}, "sites": [["Y", "2a", 0, 0, 0], ["Y", "4i", 0, 0, 0.3174], ["Co", "4h", 0, 0.2063, 0.5], ["Co", "8l", 0, 0.2745, 0.1075], ["Sn", "2d", 0.5, 0, 0.5], ["Sn", "8l", 0, 0.3443, 0.3222]], "relaxed_in": "r²SCAN", "before_relaxation": {"source": "a calculated one from the Materials Project", "space_group": "Immm", "cell": {"a": 4.311, "b": 9.675, "c": 12.334}, "sites": [["Y", "2a", 0, 0, 0], ["Y", "4i", 0, 0, 0.3167], ["Co", "4h", 0, 0.1974, 0.5], ["Co", "8l", 0, 0.274, 0.1073], ["Sn", "2d", 0.5, 0, 0.5], ["Sn", "8l", 0, 0.3411, 0.3234]]}}, "values": {"formation_energy_eV_per_atom": -0.334, "energy_above_hull_meV_per_atom": 62, "cohesive_energy_eV_per_atom": 4.41, "band_gap_eV": 0.0, "states_at_fermi_level_per_eV_per_atom": 0.64, "unenhanced_sommerfeld_coefficient_mJ_per_K2_per_mol_of_atoms": 1.5, "density_g_per_cm3": 7.73, "volume_Å3_per_atom": 18.61, "magnetic_order": "antiferromagnetic", "kind_of_order_is_decided_in_this_method": true, "net_moment_μB_per_formula_unit": 0.0, "formation_energy_with_spin_orbit_eV_per_atom": -0.334, "band_gap_with_spin_orbit_eV": 0.0, "states_at_fermi_level_with_spin_orbit_per_eV_per_atom": 0.64, "dimensions_of_bonding": 3, "is_polar": false, "nearest_neighbours_Å": {"Co–Co": 2.52, "Co–Sn": 2.58, "Y–Co": 3.01}, "neighbours": {"Y1": "8 Co (4 at 3.01 and 4 at 3.58 Å) and 8 Sn at 3.43 Å", "Y2": "6 Co (2 at 3.05 and 4 at 3.21 Å) and 8 Sn (2 at 3.12, 4 at 3.15 and 2 at 3.38 Å)", "Co1": "4 Co at 2.52 Å, 4 Sn (2 at 2.61 and 2 at 2.93 Å) and 4 Y (2 at 3.05 and 2 at 3.58 Å)", "Co2": "3 Co (2 at 2.52 and 1 at 2.69 Å), 4 Sn (2 at 2.58, 1 at 2.59 and 1 at 2.78 Å) and 3 Y (1 at 3.01 and 2 at 3.21 Å)", "Sn1": "8 Co (4 at 2.59 and 4 at 2.93 Å) and 4 Y at 3.12 Å", "Sn2": "4 Co (2 at 2.58, 1 at 2.61 and 1 at 2.78 Å), 3 Sn (1 at 3.05 and 2 at 3.35 Å) and 5 Y (2 at 3.15, 1 at 3.38 and 2 at 3.43 Å)"}, "shortest_distances_of_other_pairs_Å": {"Y–Y": 3.98}, "lowest_mixture_of_other_formulas": [{"formula": "YSn2", "space_group": "Cmcm", "share_of_atoms": 0.429, "formation_energy_eV_per_atom": -0.639, "structure_is_from": "the Materials Project"}, {"formula": "Co", "share_of_atoms": 0.429}, {"formula": "YSn", "space_group": "Cmcm", "share_of_atoms": 0.143, "formation_energy_eV_per_atom": -0.853, "structure_is_by_analogy": true}], "energy_above_that_mixture_meV_per_atom": 62}, "run_times": {"relaxation_and_ground_state": ["r²SCAN single point, 19 runs: from 9 s (14 atoms, 160 k-points, light settings) to 8.4 min (28 atoms, 96 k-points, spin-polarised, light settings) on 4 vCPUs, summing to 34 min.", "r²SCAN single point, 2 runs (28 atoms, 96 k-points, spin-polarised, light settings): 4 s each on one H100 GPU.", "r²SCAN single point, 3 runs (28 atoms, spin-polarised): from 36 s (96 k-points, light settings) to 75 s (200 k-points) on 16 vCPUs, summing to 2.5 min.", "r²SCAN relaxation (14 atoms, 160 k-points, spin-polarised, 7 steps): 1.9 min on 4 vCPUs (Intel Xeon 6975P-C).", "r²SCAN relaxation, 3 runs (spin-polarised): from 53 s (28 atoms, 84 k-points, 7 steps) to 62 s (14 atoms, 135 k-points, 6 steps) on 16 vCPUs (AMD EPYC), summing to 2.9 min.", "r²SCAN single point, with its SCF unconverged, 8 runs (spin-polarised, light settings): from 5.1 min to 24 min (both of those: 14 atoms, 160 k-points) on 4 vCPUs, summing to 98 min.", "r²SCAN single point, 3 runs (spin-polarised, light settings): from 38 s (14 atoms, 160 k-points) to 1.9 min (28 atoms, 80 k-points) on one H100 GPU, summing to 3.5 min.", "r²SCAN single point, 5 runs (spin-polarised, light settings): from 2.0 min to 5.6 min (both of those: 14 atoms, 160 k-points) on 16 vCPUs, summing to 19 min.", "r²SCAN single point with band energies (28 atoms, 200 k-points, bands at 102 k-points, spin-polarised): 2.3 min on 16 vCPUs (AMD EPYC).", "r²SCAN single point with density of states (28 atoms, 63 k-points, 504-point k-mesh for the density of states, spin-polarised): 2.9 min on 16 vCPUs (AMD EPYC).", "r²SCAN+SOC single point with density of states (28 atoms, 63 k-points, 504-point k-mesh for the density of states): 83 s on one H100 GPU.", "Together these used 17 vCPU-hours and 5.0 min of an H100."]}}